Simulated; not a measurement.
{"formula": "C10H8O6Zn", "space_group": "C2/c", "property": "refractive index and optical absorption", "method": {"name": "r²SCAN+rVV10 by independent particles, moved to HSE06's gap, without excitons, local fields, phonons or spin–orbit coupling", "program": "dft", "known_error": "In our tests on 54 crystals with direct gaps over 1.2 eV, it missed the refractive index measured below the gap by 3% on average, while Abbe numbers were about a quarter too high, and absorption near the edge was often only half the measured."}, "notes": ["Local fields, which are strong in a molecule or a molecular ion, would lower the index most along its bonds, and can halve the birefringence, though they hardly changed a carbonate's.", "The onsets share the error of HSE06's gap. In our tests on 150 semiconductors to which it gave 1 to 4 eV, HSE06 missed the measured gap by 0.3 eV on average, and was up to about 1 eV too narrow in ionic ones.", "Coordinates of k are in the reciprocal axes of the conventional cell.", "The remaining notes are on the crystal's structure and ground state.", "The gap in r²SCAN+rVV10 is typically 20 to 30% too narrow, by our tests."], "caution": "Some of these results are doubtful; see the notes after them.", "structure": {"cell": {"a": 16.44, "b": 8.464, "c": 7.261, "beta": 97.66}, "sites": [["Zn", "4e", 0, 0.0859, 0.25], ["H", "8f", 0.0524, 0.3965, 0.018], ["H", "8f", 0.1393, 0.5078, 0.122], ["H", "8f", 0.1533, 0.3256, 0.0046], ["H", "8f", 0.24, 0.0989, 0.7852], ["C", "8f", 0.0965, 0.128, 0.5945], ["C", "8f", 0.1145, 0.3898, 0.0905], ["C", "8f", 0.1741, 0.1936, 0.5405], ["C", "8f", 0.178, 0.2791, 0.3752], ["C", "8f", 0.2461, 0.1662, 0.6613], ["O", "8f", 0.0278, 0.1641, 0.5037], ["O", "8f", 0.1024, 0.0375, 0.7337], ["O", "8f", 0.1077, 0.3055, 0.2583]], "relaxed_in": "r²SCAN+rVV10", "starting_structure": "a measured one from the Crystallography Open Database"}, "values": {"refractive_index_at_long_wavelengths": 1.75, "electronic_permittivity": 3.06, "refractive_index_at_589_nm": 1.81, "refractive_index_at_589_nm_by_polarisation": {"along b": 1.65, "at 7° from c": 1.84, "nearly perpendicular to the bc plane": 1.94}, "birefringence_at_long_wavelengths": 0.266, "birefringence_at_589_nm": 0.294, "abbe_number": 13, "onset_of_direct_absorption_at_1_per_μm_eV": 3.43, "onset_above_band_gap_eV": 0.03, "onset_of_direct_absorption_at_10_per_μm_eV": 3.44, "direct_absorption_at_589_nm_per_μm": 0, "efficiency_of_an_ideal_solar_cell_0.5_μm_thick_by_direct_absorption_percent": 1.4}, "ground_state": {"method": "r²SCAN+rVV10", "program": "dft", "energy_above_hull_meV_per_atom": 234, "magnetic_order": "none"}, "notes_on_the_results": {"notes": ["Every transition is moved up by 0.80 eV, which makes the least direct gap 3.43 eV, as in HSE06. The band gap in HSE06 is 3.40 eV, and without phonons nothing is absorbed between the two.", "The transition across r²SCAN+rVV10's least direct gap, at the zone-boundary point k = (0.5, 0.5, −0.5), is weak: its Kane energy 2|p|²/m is 0.46 eV, as a mean over polarisations. The first transition at that point whose mean Kane energy is 1 eV or more lies 1.32 eV higher. But absorption is strong just above that gap, so the transition across the least direct gap doesn't describe the edge.", "Some polarisation reaches 1 per μm at 3.43 eV, but from 3.89 to 4.32 eV none does, and only at 4.41 eV do they all. The first polarisation lies at 32° from c and the last along b, 90° apart. In between, the strongest absorption falls back to 0.00 per μm, at 4.03 eV.", "Up to 10 eV, the mean ε₂, smoothed, has 5 peaks, of which the lowest in energy and the most prominent are 3.3 at 3.6 eV, 3.0 at 4.9 eV, 4.2 at 5.5 eV and 2.7 at 7.0 eV.", "A weaker band lies below the main absorption, and the onset at 1 per μm may be either's."]}, "run_times": {"this_property": ["HSE06 single point with band energies (50 atoms, 30 k-points, bands at 7 k-points): 42 s on 32 vCPUs (AMD EPYC).", "r²SCAN+rVV10 single point with independent-particle optics, 2 runs (50 atoms, 48 k-points): 30 s (1 k-point for the optics, 71 empty bands) and 8.1 min (121 empty bands) on 16 vCPUs (AMD EPYC).", "Together these used 2.7 vCPU-hours."]}}